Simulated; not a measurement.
{"property": "formation energy and charge levels of a defect in a 2D semiconductor or insulator", "host": "monolayer GaSe (GaSe type)", "formula": "GaSe", "defect": "Si on a site of Se", "symbol": "Si_Se", "series": ["Atoms on a site of Se, in monolayer GaSe, with what is put in changing", "Monolayers with Si on the site of an anion, with the host changing"], "method": "Plane-wave PAW DFT in our DFT code, on a free-standing monolayer that repeats only in its plane, with no symmetry and no vibrations. r²SCAN+rVV10 made 97 rough relaxations in a cell of 48 sites at one k-point, from different sites, remade bonds, random moves and net spins, and from the lowest neutral shapes among 120 relaxations in the learned potential PET-MAD and in another. r²SCAN+rVV10 relaxed the lowest few at each charge in the main cell of 144 sites at Γ, and HSE06, which has no dispersion here, relaxed the lowest few of those, and each charge's shape at the next. r²SCAN+rVV10 also tried HSE06's lowest. rev-vdW-DF2 relaxed only r²SCAN+rVV10's lowest, or failing that HSE06's. Each of these three functionals has its own lattice, which is held. Forces were brought under 0.025 eV/Å. The charges from −2 to +2 were tried. The screened hybrid is a single point on HSE06's structure. It is r²SCAN with a share of exact exchange that follows the sheet's calculated screening, from 13% at short range to 100% at long range. Spin–orbit coupling is only in the values that name it, which are single points with any moment along the normal. Each listed charge's lowest state in the main cell was tested by our DFT code's search for lower electronic states. A charged cell is corrected to a lone defect by our own form of the dielectric-slab correction (after Komsa and others, Phys. Rev. X 4, 031044), with r²SCAN+rVV10's static polarisabilities and the far atoms' potentials. The large cell has 256 sites.", "lab_check_and_known_error": "This kind missed its lab check for levels, sites and ionisation energies, and passed it for the type of doping. The levels were measured by tunnelling in Mo and W dichalcogenides on substrates, while these sheets are free, and are themselves uncertain by 0.1 to 0.35 eV. With spin–orbit shifts added, HSE06's one-electron levels missed 21 measured depths by 0.30 eV on average (14% of the gap, against a mark of 10%), mostly by being shallower, and ordered 87% of clearly different pairs rightly. Its charge transition levels missed 12 by 0.29 eV (15%), the screened hybrid's by 0.27 (14%), and both ordered only 55% rightly. HSE06 had the measured type of doping in 24 of 26 cases, and the site, shape or spin in 10 of 14, some of them measured on thicker crystals, and two hosts' ionisation energies missed by 3% on average. Before doubtful measurements were set aside those were 25 of 29, 10 of 15 and, for three hosts, 6%. No formation energy was checked against a measurement. In r²SCAN+rVV10, and mostly in Mo and W dichalcogenides, a cell about twice as large moved formation energies and levels by 0.02 eV on average (under 1% of the mean energy or gap), though a shallow carrier's can move by 0.2. In that functional VASP repeated 49 formation energies to 0.02 eV on average (0.7% of their mean size), and 99 levels to under 0.01 eV (0.3% of the gap). In 59 cases from across this kind, a search with three times the starts found an HSE06 state that was over 0.1 eV lower (4% of a typical gap) at 10 of 195 charges, by up to 0.85 eV, though at none in a Mo or W dichalcogenide.", "definitions": "A defect counts as named while its guests stay near their sites and no other atom leaves its own by most of a bond. Other defects of the same atoms, such as swaps, weren't searched in full. Charge transition levels are thermodynamic, between the lowest shapes and spins found at each charge, and include the weakly screened energy of charging a sheet in vacuum. Of the band gaps, only the screened hybrid's and G₀W₀'s have that energy too, so a level just beyond another method's edge (a negative depth) can be inside a free sheet's gap. The screened hybrid's depths can be a few tenths of an eV too large, as its gap is mostly wider than G₀W₀'s and lacks spin–orbit coupling. A substrate or a dielectric would narrow the gap, and make donors and acceptors shallower. A carrier spreads over the cell if its mean weight on the outer half of the atoms is over 60% of that on all. A charge that is only such a carrier isn't counted, and a method that doesn't hold a charge has no value for its levels. A defect that is positive at mid-gap acts as a donor, and one that is negative as an acceptor, while a neutral one may still be a deep trap. There two charges are given where a level lies within 0.1 eV, and a neutral defect's spread carrier counts as given up. The screening length is 2π times the in-plane polarisability. One-electron levels are Kohn–Sham eigenvalues above that method's valence band, aligned by the far atoms with no charge correction. They're among the ten bands on either side of the last filled one, less those that spread over the cell. Without spin or spin–orbit coupling each holds two electrons. HSE06's solid reservoirs have r²SCAN+rVV10's cells, which are scaled to its own minimum unless they hold layers, chains or molecules. In a limit that is rich in one of the host's elements, the monolayer sets the other's, and no further compound is considered. A method in which the monolayer is unstable against its elements has no such limits. Heights count from the bent sheet, and nearest atoms are in Å from the defect's middle, with z along the normal. Moments are Hirshfeld's. A small v is a vacancy.", "notes": ["In HSE06 the charge +1 is stable over less than 0.15 eV, which is within the method's error."], "host_values": {"lattice_constants_Å": {"HSE06": [3.776], "r²SCAN+rVV10": [3.751], "rev-vdW-DF2": [3.793]}, "bonds_in_HSE06_Å": {"Ga–Ga": [2.46], "Ga–Se": [2.47]}, "band_gap_eV": {"HSE06": 2.85, "screened hybrid": 3.74, "r²SCAN+rVV10": 2.59, "rev-vdW-DF2": 1.86, "r²SCAN+rVV10 with spin–orbit coupling": 2.57, "G₀W₀ from r²SCAN, on HSE06's structure": 3.68}, "valence_band_from_the_vacuum_eV": {"HSE06": -6.31, "screened hybrid": -6.79, "r²SCAN+rVV10": -6.08, "rev-vdW-DF2": -6.02, "r²SCAN+rVV10 with spin–orbit coupling": -6.06}, "static_screening_length_in_r²SCAN+rVV10_Å": 37.5, "carriers_trapped_by_the_perfect_sheet": {"about": "In the same cells and methods, the sheet with no defect was searched for a pair of holes or of electrons that traps itself, from joined atoms and broken bonds, and in HSE06 for a single carrier, from a few distortions. A positive depth means that they are lower trapped than in the band, and a negative one that the state is metastable. No barrier to trapping was calculated, and none of this was checked against a measurement.", "states": [{"carriers": "two electrons", "structure_in_HSE06": "One Ga lies 0.44 Å inwards and 0.91 Å sideways from a site of Ga, with 2 Ga at 2.42 and 2.65 Å and 2 Se at 2.49 Å. From it, that site's other neighbours are 1 Se at 3.48 Å. One Ga lies 0.45 Å inwards and 0.92 Å sideways from a site of Ga, with 2 Ga at 2.42 and 2.65 Å and 2 Se at 2.48 and 2.50 Å. From it, that site's other neighbours are 1 Se at 3.50 Å. Those two sites are 4.51 Å apart.", "transition": "(0/-2)", "below_the_conduction_band_eV": {"HSE06": -0.55, "screened hybrid": -0.11, "r²SCAN+rVV10": -0.57}}, {"carriers": "a hole", "structure_in_HSE06": "No bond is made or broken. The largest moment is 0.08 μB, on Se.", "transition": "(+1/0)", "above_the_valence_band_eV": {"HSE06": -0.27, "screened hybrid": 0.17}}, {"carriers": "two holes", "structure_in_HSE06": "Of the host's atoms, these have drawn apart: Ga–Ga from 2.46 to 4.26 Å.", "transition": "(+2/0)", "above_the_valence_band_eV": {"HSE06": -0.57, "screened hybrid": -0.21, "r²SCAN+rVV10": -0.91}}]}, "formation_energy_eV_per_formula_unit": {"HSE06": -1.42, "r²SCAN+rVV10": -1.26, "rev-vdW-DF2": -1.06}}, "formation_energy_when_neutral_eV": {"from diamond-structure Si and solid Se (P3_121)": {"HSE06": 2.96, "r²SCAN+rVV10": 3.07, "rev-vdW-DF2": 2.63, "r²SCAN+rVV10 in the large cell": 3.07}, "on the two limits": "They are lower bounds, since a guest's own compounds with the host's elements may form first, which can raise them by several eV.", "Ga-rich, with Si from diamond-structure Si": {"HSE06": 1.54, "r²SCAN+rVV10": 1.81, "rev-vdW-DF2": 1.57}, "Se-rich, with Si from diamond-structure Si": {"HSE06": 2.96, "r²SCAN+rVV10": 3.07, "rev-vdW-DF2": 2.63}}, "charge_with_the_Fermi_level_at_mid_gap": {"HSE06": "0", "screened hybrid": "0", "r²SCAN+rVV10": "0", "rev-vdW-DF2": "0"}, "charges_stable_within_the_gap": {"HSE06": [1, 0, -1], "screened hybrid": [1, 0, -1, -2]}, "charge_transition_levels": [{"transition": "(+2/+1)", "from_the_vacuum_eV": {"HSE06": -6.93, "screened hybrid": -7.11, "r²SCAN+rVV10": -7.05, "rev-vdW-DF2": -7.03, "r²SCAN+rVV10 with spin–orbit coupling": -7.04, "r²SCAN+rVV10 in the large cell": -7.07}, "above_the_valence_band_eV": {"HSE06": -0.62, "screened hybrid": -0.32, "r²SCAN+rVV10": -0.96, "rev-vdW-DF2": -1.01, "r²SCAN+rVV10 with spin–orbit coupling": -0.98, "r²SCAN+rVV10 in the large cell": -0.99}, "below_the_conduction_band_eV": {"HSE06": 3.47, "screened hybrid": 4.06, "r²SCAN+rVV10": 3.56, "rev-vdW-DF2": 2.87, "r²SCAN+rVV10 with spin–orbit coupling": 3.55, "r²SCAN+rVV10 in the large cell": 3.58}, "notes_on_the_results": {"caution": ["In HSE06 and the screened hybrid the perfect sheet's own level for trapped holes is deeper than this one or within 0.2 eV of it, so in this step the defect holds them little better, if at all."]}}, {"transition": "(+1/0)", "from_the_vacuum_eV": {"HSE06": -6.23, "screened hybrid": -6.28, "r²SCAN+rVV10": -6.18, "rev-vdW-DF2": -6.21, "r²SCAN+rVV10 with spin–orbit coupling": -6.18, "r²SCAN+rVV10 in the large cell": -6.2}, "above_the_valence_band_eV": {"HSE06": 0.08, "screened hybrid": 0.51, "r²SCAN+rVV10": -0.1, "rev-vdW-DF2": -0.19, "r²SCAN+rVV10 with spin–orbit coupling": -0.12, "r²SCAN+rVV10 in the large cell": -0.12}, "below_the_conduction_band_eV": {"HSE06": 2.77, "screened hybrid": 3.23, "r²SCAN+rVV10": 2.69, "rev-vdW-DF2": 2.05, "r²SCAN+rVV10 with spin–orbit coupling": 2.69, "r²SCAN+rVV10 in the large cell": 2.71}}, {"transition": "(0/-1)", "from_the_vacuum_eV": {"HSE06": -4.27, "screened hybrid": -4.48, "r²SCAN+rVV10": -4.46, "rev-vdW-DF2": -4.39, "r²SCAN+rVV10 with spin–orbit coupling": -4.46, "r²SCAN+rVV10 in the large cell": -4.48}, "above_the_valence_band_eV": {"HSE06": 2.04, "screened hybrid": 2.32, "r²SCAN+rVV10": 1.62, "rev-vdW-DF2": 1.63, "r²SCAN+rVV10 with spin–orbit coupling": 1.6, "r²SCAN+rVV10 in the large cell": 1.6}, "below_the_conduction_band_eV": {"HSE06": 0.81, "screened hybrid": 1.42, "r²SCAN+rVV10": 0.97, "rev-vdW-DF2": 0.23, "r²SCAN+rVV10 with spin–orbit coupling": 0.97, "r²SCAN+rVV10 in the large cell": 0.99}}, {"transition": "(-1/-2)", "from_the_vacuum_eV": {"HSE06": -3.4, "screened hybrid": -3.36, "r²SCAN+rVV10": -3.4, "rev-vdW-DF2": -3.73, "r²SCAN+rVV10 with spin–orbit coupling": -3.4, "r²SCAN+rVV10 in the large cell": -3.42}, "above_the_valence_band_eV": {"HSE06": 2.91, "screened hybrid": 3.43, "r²SCAN+rVV10": 2.68, "rev-vdW-DF2": 2.28, "r²SCAN+rVV10 with spin–orbit coupling": 2.66, "r²SCAN+rVV10 in the large cell": 2.67}, "below_the_conduction_band_eV": {"HSE06": -0.06, "screened hybrid": 0.31, "r²SCAN+rVV10": -0.09, "rev-vdW-DF2": -0.42, "r²SCAN+rVV10 with spin–orbit coupling": -0.09, "r²SCAN+rVV10 in the large cell": -0.08}}], "agreement_of_the_methods": "HSE06, r²SCAN+rVV10 and rev-vdW-DF2 agree on the sign of the formation energy from the elements, and span 0.44 eV, or 14% of the largest. HSE06, screened hybrid, r²SCAN+rVV10 and rev-vdW-DF2 agree on its charge at mid-gap. From the vacuum, the 4 functionals' (+2/+1) levels span 0.18 eV, or 6% of HSE06's gap. From the vacuum, the 4 functionals' (+1/0) levels span 0.10 eV, or 4% of HSE06's gap. From the vacuum, the 4 functionals' (0/-1) levels span 0.21 eV, or 7% of HSE06's gap. From the vacuum, the 4 functionals' (-1/-2) levels span 0.37 eV, or 13% of HSE06's gap.", "states": [{"charge": 2, "method": "HSE06", "net_spin_μB": 0, "structure": "One Si lies 1.51 Å inwards and 0.42 Å sideways from a site of Se, with 4 Ga at 2.33, 2.39, 2.45 and 2.48 Å. Of the host's atoms, these have drawn apart: Ga–Ga from 2.46 to 3.46 Å and Ga–Ga from 2.46 to 3.71 Å. The sheet bends by 0.4 Å across the cell.", "Bader_charges_e": ["Si -0.27"], "one_electron_levels_in_the_gap_eV": {"HSE06": ["1.78: empty, 60% on Ga, 33% on Se, 7% on Si", "2.42: empty, 58% on Ga, 39% on Se", "2.53: empty, 62% on Ga, 35% on Se", "2.59: empty, 48% on Ga, 43% on Se, 9% on Si", "2.79: empty, 56% on Ga, 37% on Se, 6% on Si"], "r²SCAN+rVV10 with spin–orbit coupling": ["1.16 (×2): empty", "2.05 (×2): empty", "2.13 (×2): empty", "2.17 (×2): empty", "2.34 (×2): empty"]}, "charge_correction_eV": 2.96, "nearest_atoms": ["Si -0.18 0.10 0.81", "Ga -1.86 1.01 2.15", "Ga -0.05 -2.21 1.40", "Ga 2.07 1.06 0.80", "Ga -1.37 0.78 -1.27", "Se 3.81 -0.07 2.12", "Ga 2.35 1.10 -1.63", "Se 1.99 -3.29 2.04", "Se 2.09 3.07 2.22", "Se 0.35 0.04 -2.92"], "next_states_found": [{"higher_by_eV": {"HSE06": 0.02}, "net_spin_μB": 0, "structure": "One Se lies 1.08 Å inwards from a site of Se, with 3 Ga at 2.38 and 2.75 (×2) Å and 1 Si at 2.42 Å. One Si lies 1.26 Å inwards and 0.06 Å sideways from a site of Se, with 3 Ga at 2.38 and 2.42 (×2) Å and 1 Se at 2.42 Å. Those two sites are 4.76 Å apart, one above the other. Of the host's atoms, these have drawn apart: Ga–Ga from 2.46 to 3.69 Å."}, {"higher_by_eV": {"HSE06": 0.72}, "net_spin_μB": 2, "structure": "One Si lies 0.87 Å inwards from a site of Se, with 3 Ga at 2.38 Å."}]}, {"charge": 1, "method": "HSE06", "net_spin_μB": 1, "structure": "One Si lies 1.48 Å inwards from a site of Se, with 1 Se at 2.40 Å and 3 Ga at 2.43 Å.", "largest_moments_μB": ["Ga 0.19", "Ga 0.17", "Si 0.16", "Se 0.10", "Se 0.10"], "Bader_charges_e": ["Si +0.17"], "one_electron_levels_in_the_gap_eV": {"HSE06": ["2.62: up, empty, 64% on Ga, 35% on Se", "0.79: down, empty, 50% on Ga, 34% on Se, 15% on Si", "2.67: down, empty, 63% on Ga, 35% on Se"], "r²SCAN+rVV10 with spin–orbit coupling": ["0.38: empty", "2.26: empty", "2.29: empty", "2.45: empty", "2.50 (×2): empty"]}, "charge_correction_eV": 0.75, "nearest_atoms": ["Si -0.01 -0.01 1.00", "Se -0.06 -0.04 -1.41", "Ga 0.05 -2.42 1.25", "Ga -2.07 1.26 1.25", "Ga 2.07 1.20 1.37", "Ga 2.08 1.20 -1.22", "Ga -2.31 1.35 -1.19", "Ga 0.02 -2.68 -1.19", "Se -3.80 0.00 2.43", "Se -1.90 -3.29 2.43"], "next_states_found": [{"higher_by_eV": {"HSE06": 0.2}, "net_spin_μB": 1, "structure": "One Si lies 1.44 Å inwards and 0.43 Å sideways from a site of Se, with 4 Ga at 2.31, 2.45 (×2) and 2.49 Å. Of the host's atoms, these have drawn apart: Ga–Ga from 2.46 to 3.44 Å. The sheet bends by 0.3 Å across the cell."}]}, {"charge": 0, "method": "HSE06", "net_spin_μB": 0, "structure": "One Se lies 1.10 Å inwards from a site of Se, with 1 Si at 2.42 Å and 3 Ga at 2.61 Å. One Si lies 1.24 Å inwards from a site of Se, with 3 Ga at 2.40 Å and 1 Se at 2.42 Å. Those two sites are 4.76 Å apart, one above the other.", "Bader_charges_e": ["Se -0.97", "Si +0.10"], "one_electron_levels_in_the_gap_eV": {"HSE06": ["0.15 (×2): filled, 47% on Ga, 38% on Se, 16% on Si", "2.78: empty, 62% on Ga, 36% on Se"], "r²SCAN+rVV10 with spin–orbit coupling": ["0.13 (×4): filled", "2.42 (×2): empty"]}, "nearest_atoms": ["Se 0.00 0.00 -1.23", "Si 0.00 0.00 1.19", "Ga -2.07 1.20 1.34", "Ga 0.00 -2.40 1.34", "Ga 2.07 1.20 1.35", "Ga 2.26 1.30 -1.10", "Ga -2.26 1.30 -1.10", "Ga 0.00 -2.61 -1.10", "Se 3.82 -0.02 -2.45", "Se 1.93 -3.30 -2.45", "Se 1.89 3.32 -2.44", "Se -1.93 -3.30 -2.45", "Se -3.82 -0.02 -2.45", "Se -1.89 3.32 -2.45"], "next_states_found": [{"higher_by_eV": {"HSE06": 0.34}, "net_spin_μB": 0, "structure": "One Si lies 0.56 Å inwards from a site of Se, with 3 Ga at 2.36 Å."}]}, {"charge": -1, "method": "HSE06", "net_spin_μB": 1, "structure": "One Si lies 0.11 Å inwards from a site of Se, with 3 Ga at 2.36 Å.", "largest_moments_μB": ["Si 0.60", "Ga 0.05", "Ga 0.05", "Ga 0.05"], "Bader_charges_e": ["Si -0.23"], "one_electron_levels_in_the_gap_eV": {"HSE06": ["0.24 (×2): up, filled, 42% on Ga, 41% on Se, 17% on Si", "0.96: up, filled, 42% on Si, 34% on Ga, 24% on Se", "0.01: down, filled, 63% on Se, 35% on Ga", "0.34 (×2): down, filled, 43% on Ga, 37% on Se, 20% on Si", "2.43: down, empty, 43% on Si, 37% on Ga, 20% on Se"], "r²SCAN+rVV10 with spin–orbit coupling": ["0.01 (×3): filled", "0.25: filled", "0.28: filled", "0.32: filled", "0.35: filled", "0.89: filled", "2.06: empty"]}, "charge_correction_eV": 0.73, "nearest_atoms": ["Si 0.00 0.00 2.36", "Ga 0.00 -2.16 1.40", "Ga -1.87 1.08 1.40", "Ga 1.87 1.08 1.40", "Se 1.92 3.34 2.45", "Se -1.92 3.34 2.45", "Se 1.93 -3.33 2.45", "Se 3.85 -0.01 2.45", "Se -1.93 -3.33 2.45", "Se -3.85 -0.01 2.45"], "next_states_found": [{"higher_by_eV": {"HSE06": 1.0}, "net_spin_μB": 1, "structure": "One Se lies 1.12 Å inwards from a site of Se, with 1 Si at 2.41 Å and 3 Ga at 2.65 Å. One Si lies 1.23 Å inwards from a site of Se, with 1 Se at 2.41 Å and 3 Ga at 2.41 Å. Those two sites are 4.76 Å apart, one above the other."}]}, {"charge": -2, "method": "HSE06", "net_spin_μB": 0, "structure": "One Si lies 0.41 Å outwards from a site of Se, with 3 Ga at 2.40 Å.", "Bader_charges_e": ["Si -0.13"], "one_electron_levels_in_the_gap_eV": {"HSE06": ["0.05: filled, 62% on Se, 35% on Ga", "0.16 (×2): filled, 65% on Se, 34% on Ga", "0.65 (×2): filled, 42% on Ga, 33% on Se, 25% on Si", "1.24: filled, 41% on Si, 37% on Ga, 22% on Se"], "r²SCAN+rVV10 with spin–orbit coupling": ["0.05 (×2): filled", "0.17 (×4): filled", "0.65 (×4): filled", "1.18 (×2): filled"]}, "charge_correction_eV": 2.98, "nearest_atoms": ["Si 0.00 0.00 2.91", "Ga 0.00 -1.92 1.48", "Ga -1.66 0.96 1.48", "Ga 1.66 0.96 1.48", "Se 1.91 3.32 2.45", "Se -1.91 3.32 2.45", "Se 1.92 -3.31 2.45", "Se 3.83 -0.01 2.45", "Se -3.83 -0.01 2.45", "Se -1.92 -3.31 2.45"]}], "lowest_neutral_shapes_of_the_search": [{"method": "r²SCAN+rVV10, roughly, in the small cell", "above_the_lowest_eV": 0.0, "net_spin_μB": 0, "structure": "One Si lies 1.35 Å inwards from a site of Se, with 3 Ga at 2.39 Å and 1 Se at 2.44 Å."}, {"method": "r²SCAN+rVV10, roughly, in the small cell", "above_the_lowest_eV": 0.14, "net_spin_μB": 0, "structure": "One Si lies 0.54 Å inwards from a site of Se, with 3 Ga at 2.33 Å."}, {"method": "r²SCAN+rVV10, roughly, in the small cell", "above_the_lowest_eV": 0.2, "net_spin_μB": 0, "structure": "One Si lies 1.24 Å inwards and 0.34 Å sideways from a site of Se, with 4 Ga at 2.27, 2.40 (×2) and 2.52 Å. Of the host's atoms, these have drawn apart: Ga–Ga from 2.43 to 3.29 Å. The sheet bends by 0.2 Å across the cell."}, {"method": "r²SCAN+rVV10, roughly, in the small cell", "above_the_lowest_eV": 0.8, "net_spin_μB": 2, "structure": "One Si lies 0.14 Å inwards and 0.06 Å sideways from a site of Se, with 3 Ga at 2.38 (×2) and 2.50 Å."}], "run_times": ["r²SCAN+rVV10 single point in our DFT code (48 atoms): 17 s on 4 vCPUs (AMD EPYC).", "r²SCAN+rVV10 rough relaxations of the search, up to eight in turn, in our DFT code, 20 runs (48 atoms): 32 to 877 s each on 4 vCPUs (AMD EPYC 9755).", "relaxations with a learned potential, and not DFT (48 atoms): 10 s on one shared H100.", "relaxations with the learned potential PET-MAD, and not DFT (48 atoms): 74 s on 16 vCPUs (Intel Xeon).", "r²SCAN+rVV10 single point in our DFT code, 7 runs (144 atoms): 64 to 262 s each on 16 vCPUs (AMD EPYC, AMD EPYC 9755, Intel Xeon 6975P-C).", "r²SCAN+rVV10 relaxation in our DFT code, 13 runs (144 atoms): 170 to 442 s each on 16 vCPUs (AMD EPYC 9755, Intel Xeon 6975P-C, Intel Xeon Platinum 8488C).", "HSE06 single point in our DFT code (144 atoms): 14 s on one H200.", "HSE06 relaxation in our DFT code, 17 runs (144 atoms): 13 to 35 s each on one H100.", "HSE06 search for a lower electronic state in our DFT code, 6 runs (144 atoms): 44 to 59 s each on one H100.", "r²SCAN+rVV10 search for a lower electronic state in our DFT code, 6 runs (144 atoms): 322 to 565 s each on 16 vCPUs (AMD EPYC 9755, Intel Xeon 6975P-C, Intel Xeon Platinum 8488C).", "screened hybrid single point in our DFT code (144 atoms): 48 s on one H200.", "screened hybrid single point with a search for a lower electronic state in our DFT code, 5 runs (144 atoms): 59 to 153 s each on one H100.", "rev-vdW-DF2 single point in our DFT code (144 atoms): 47 s on 16 vCPUs (AMD EPYC).", "rev-vdW-DF2 relaxation with a search for a lower electronic state in our DFT code, 5 runs (144 atoms): 160 to 493 s each on 16 vCPUs (AMD EPYC 9755, Intel Xeon 6975P-C, Intel Xeon Platinum 8488C).", "r²SCAN+rVV10 spin–orbit single point in our DFT code (144 atoms): 16 s on one H200.", "r²SCAN+rVV10 spin–orbit single point with a search for a lower electronic state in our DFT code, 5 runs (144 atoms): 15 to 56 s each on one H100.", "r²SCAN+rVV10 single point in our DFT code (256 atoms): 174 s on 32 vCPUs (AMD EPYC).", "r²SCAN+rVV10 relaxation in our DFT code, 5 runs (256 atoms): 23 to 34 s each on one H100."]}